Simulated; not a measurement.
{"material": "amorphous SiO₂/largely crystalline HfO₂ with an oxide layer of 75% La and 25% Tl", "family": "dipole layers between amorphous silica and largely crystalline hafnia", "design": {"dopant": "Tl", "codopant": "La", "share": 75}, "added_cations_1e14_per_cm2": {"La": 5.44, "Tl": 1.81}, "method": "Learned potentials made this structure. NEP89 quenched the two films, and PET-MAD relaxed them, and then, with every mass set to 25 u, melted the middle of the stack at 5000 K, held it at 3200 K for 4.5 ps, cooled it to 1400 K in 9 ps and then to 100 K, and relaxed it. r²SCAN at 500 eV (PAW, Γ point, dipole correction) then relaxed it for up to 12 steps, towards 0.12 eV/Å. Atoms tagged 0 stayed where the potentials put them, and those tagged 2 moved as one body. The undoped stacks' and crystalline oxides' values were calculated beforehand in the DFT code, with the same PAW files. A threshold shift is the vacuum step of a blank, which is the same stack with a layer of HfO₂, less this stack's.", "check_against_measurements": "This method missed its check: for six elements, differences between mean shifts were 0.32 V off, where 0.25 was allowed and predicting no change gives 0.44. That supports a large change's direction, and not its size. The other quantities are unchecked. No measured shift was compared for Tl.", "limits": "There is no silicon channel, gate metal or fixed charge, and the layer was put at the interface by hand. The potentials have no explicit long-range electrostatics. PET-MAD's energies favour large dipoles more than r²SCAN's do, so it probably exaggerates differences between layers. The slab's free faces can set its gap. The melt's height is fixed by an assumed volume for each oxide, which the added thickness mostly repeats.", "note": "This is one small glass. Its step scatters from glass to glass by 0.6 to 1.2 V, depending on the layer, so only the mean of many is a prediction. A state's shares are as the DFT code divides it among the atoms, and another division would give other shares.", "zero_of_the_shifts": "The blank only adds HfO₂ to HfO₂, which should shift nothing, yet its vacuum step lies 0.26 ± 0.05 V from that of the stack with no layer, for an unknown cause. So the zero of these shifts is unsure by about that much, and those from the blank were mostly more negative than the measured ones.", "threshold_shift_of_all_cells_V": {"mean": -0.825, "standard_error": 0.069, "cells": 127, "mean_from_the_stack_with_no_layer": -0.556}, "r2SCAN": {"vacuum_step_hafnia_less_silica_eV": -1.297, "slab_gap_eV": 4.154, "highest_filled_state_shares": {"O": 0.7, "Si": 0.02, "Hf": 0.02, "La": 0.02, "Tl": 0.25}, "lowest_empty_state_shares": {"O": 0.39, "Si": 0.0, "Hf": 0.61, "La": 0.0, "Tl": 0.0}, "threshold_shift_V": -0.383, "largest_force_left_eV_per_angstrom": 0.563, "dopants": {"La": {"effective_coordination_number": 5.49, "oxygen_bond_angstrom": 2.412, "share_of_its_oxygens_on_Si": 0.62, "share_of_its_oxygens_on_Hf": 0.42}, "Tl": {"effective_coordination_number": 4.44, "oxygen_bond_angstrom": 2.729, "share_of_its_oxygens_on_Si": 0.45, "share_of_its_oxygens_on_Hf": 0.64}}, "Si_O_Si_bridges": 39, "oxygens_on_one_Si": 18, "O_O_bonds": 0}, "structure_from_the_learned_potentials": {"cell_angstrom": [10.5, 10.5, 30.0], "elements": "O O Si O O Si O Si Si O O O Si O O O O O O O O O O Si O O O O O Si Si O Si Si O O O O Si O O O O Si Si O Si Si Si O O Si Si O Si O O O Si O O O Si O Si O O Si O O O Si O O Hf O O O Hf O Hf O O O O O O Hf O O Hf O O O O O Hf O Hf O Hf O Hf O Hf Hf O Hf Hf Hf O Hf O O Hf O O Hf O Hf O Hf O O O O O O O O Hf Hf O Hf O O O O Hf O Hf O O O O La O O Tl O La O La La O O O O O La La Tl", "tags": "101110010000011110111100011001100101111000100010100000101101001000011010121221211211122112111121122211222212222121212122112212211112111222211212111111111111111111", "positions_angstrom": [[6.473, 5.441, 12.726], [4.267, 9.809, 9.04], [4.904, 1.968, 13.438], [8.903, 0.124, 17.268], [2.822, 7.884, 12.926], [1.011, 0.326, 6.993], [6.202, 9.382, 7.12], [9.849, 8.02, 14.05], [4.406, 6.244, 7.462], [1.91, 1.123, 5.891], [3.037, 5.492, 7.852], [6.726, 3.792, 5.432], [10.164, 8.204, 6.88], [1.186, 6.503, 10.132], [9.241, 9.254, 14.92], [3.358, 2.186, 12.831], [2.086, 10.448, 12.877], [7.624, 4.59, 7.85], [2.254, 9.033, 10.693], [8.523, 7.086, 13.525], [4.927, 2.84, 14.778], [2.744, 1.035, 10.512], [8.337, 10.475, 8.11], [10.288, 6.881, 9.422], [7.386, 8.302, 9.159], [1.866, 3.995, 9.588], [8.493, 9.771, 11.168], [5.408, 3.419, 7.714], [9.9, 5.67, 8.416], [1.778, 8.945, 12.366], [6.937, 7.02, 13.063], [10.489, 1.35, 7.698], [3.357, 1.663, 6.418], [1.958, 5.166, 10.728], [8.288, 2.269, 6.778], [8.354, 3.758, 12.045], [0.707, 1.958, 12.002], [10.446, 2.408, 19.153], [8.073, 8.35, 10.633], [9.252, 4.658, 5.928], [2.946, 2.609, 7.699], [0.332, 9.541, 6.267], [6.867, 7.675, 11.543], [2.288, 4.052, 8.027], [7.985, 3.82, 6.46], [8.599, 2.178, 9.414], [6.787, 4.025, 11.868], [4.647, 9.438, 7.499], [2.736, 10.207, 9.607], [0.233, 6.815, 6.245], [1.908, 10.267, 8.217], [6.268, 4.406, 8.703], [8.918, 1.454, 8.017], [4.84, 5.424, 6.096], [2.184, 1.37, 12.04], [10.433, 8.205, 8.494], [3.504, 5.577, 10.957], [6.39, 4.121, 10.282], [7.622, 9.087, 7.774], [9.217, 7.176, 10.594], [4.16, 0.255, 6.646], [5.475, 5.844, 8.67], [8.444, 9.333, 16.398], [4.175, 7.852, 7.252], [10.364, 5.351, 6.884], [8.543, 8.26, 6.721], [1.026, 4.237, 7.026], [10.298, 3.158, 16.012], [1.028, 4.215, 15.488], [4.233, 2.712, 5.502], [5.999, 2.674, 12.405], [5.255, 3.833, 6.117], [9.52, 3.931, 17.228], [6.668, 0.723, 24.508], [6.523, 2.48, 20.438], [6.671, 4.223, 24.518], [1.417, 0.721, 24.508], [5.973, 7.712, 20.723], [2.713, 9.464, 24.139], [4.198, 0.41, 16.636], [6.724, 5.772, 20.395], [9.438, 2.471, 22.749], [5.453, 0.747, 20.934], [0.26, 6.936, 14.805], [2.901, 7.733, 20.594], [9.11, 7.723, 24.56], [6.716, 5.97, 22.556], [4.039, 4.216, 18.762], [2.762, 4.177, 20.386], [6.713, 9.473, 22.551], [1.763, 6.06, 20.382], [7.891, 1.032, 20.101], [2.919, 6.023, 18.615], [5.458, 4.213, 20.953], [6.717, 2.48, 22.554], [1.247, 4.755, 12.084], [9.621, 4.384, 19.163], [1.465, 5.967, 22.556], [2.715, 2.467, 24.142], [6.669, 7.724, 24.509], [6.763, 9.667, 20.446], [7.885, 3.906, 20.051], [7.964, 9.47, 24.134], [4.185, 9.466, 22.749], [0.051, 0.721, 23.034], [7.966, 2.469, 24.138], [5.376, 2.525, 18.785], [7.965, 5.97, 24.141], [2.714, 5.965, 24.143], [0.05, 7.72, 23.035], [3.858, 7.717, 24.566], [4.14, 0.71, 18.764], [3.863, 4.215, 24.568], [6.846, 9.345, 16.093], [5.299, 7.717, 23.038], [0.332, 7.678, 20.846], [4.188, 5.968, 22.755], [9.573, 0.531, 19.151], [1.417, 7.717, 24.511], [0.054, 4.22, 23.039], [3.642, 4.426, 16.787], [1.804, 9.458, 20.406], [9.11, 0.718, 24.559], [9.436, 9.471, 22.743], [5.607, 5.611, 18.764], [3.858, 0.712, 24.561], [1.468, 2.477, 22.555], [9.269, 3.1, 14.765], [0.282, 4.335, 20.862], [0.302, 0.606, 20.899], [5.056, 9.459, 15.321], [5.304, 4.22, 23.042], [5.809, 7.805, 13.864], [1.616, 2.426, 20.359], [0.425, 6.026, 18.7], [4.19, 2.47, 22.755], [1.463, 9.468, 22.552], [9.113, 4.218, 24.562], [5.299, 0.718, 23.036], [8.464, 6.228, 19.537], [9.708, 7.722, 19.02], [1.42, 4.22, 24.516], [0.429, 9.454, 18.838], [9.438, 5.97, 22.752], [8.55, 9.152, 19.823], [9.034, 1.502, 11.493], [3.916, 8.021, 16.178], [2.975, 9.563, 18.687], [1.296, 9.853, 16.428], [5.091, 0.38, 13.784], [2.085, 6.171, 16.331], [5.686, 9.816, 18.807], [2.906, 2.445, 15.926], [10.067, 4.817, 13.437], [8.966, 8.008, 17.181], [0.222, 8.608, 12.77], [0.639, 1.819, 16.333], [2.828, 0.791, 20.483], [2.809, 2.39, 18.472], [4.48, 7.783, 18.555], [4.35, 7.474, 11.318], [6.715, 4.045, 15.969]]}, "structure_after_r2SCAN": {"cell_angstrom": [10.5, 10.5, 30.0], "elements": "O O Si O O Si O Si Si O O O Si O O O O O O O O O O Si O O O O O Si Si O Si Si O O O O Si O O O O Si Si O Si Si Si O O Si Si O Si O O O Si O O O Si O Si O O Si O O O Si O O Hf O O O Hf O Hf O O O O O O Hf O O Hf O O O O O Hf O Hf O Hf O Hf O Hf Hf O Hf Hf Hf O Hf O O Hf O O Hf O Hf O Hf O O O O O O O O Hf Hf O Hf O O O O Hf O Hf O O O O La O O Tl O La O La La O O O O O La La Tl", "tags": "101110010000011110111100011001100101111000100010100000101101001000011010121221211211122112111121122211222212222121212122112212211112111222211212111111111111111111", "positions_angstrom": [[6.433, 5.069, 12.696], [4.267, 9.809, 9.04], [4.988, 1.542, 13.106], [8.639, -0.217, 16.745], [2.977, 8.361, 13.032], [1.011, 0.326, 6.993], [6.202, 9.382, 7.12], [9.797, 7.689, 13.754], [4.406, 6.244, 7.462], [1.91, 1.123, 5.891], [3.037, 5.492, 7.852], [6.726, 3.792, 5.432], [10.164, 8.204, 6.88], [1.17, 6.52, 10.132], [9.119, 8.96, 14.497], [3.395, 2.015, 12.724], [1.592, 10.617, 12.639], [7.624, 4.59, 7.85], [2.242, 9.079, 10.664], [8.476, 6.737, 13.278], [5.141, 2.134, 14.562], [2.706, 1.089, 10.401], [8.337, 10.475, 8.11], [10.288, 6.881, 9.422], [7.386, 8.302, 9.159], [2.035, 4.087, 9.639], [8.35, 9.62, 11.29], [5.408, 3.419, 7.714], [9.9, 5.67, 8.416], [1.731, 9.042, 12.303], [6.891, 6.636, 12.855], [10.489, 1.35, 7.698], [3.357, 1.663, 6.418], [2.212, 5.368, 10.683], [8.288, 2.269, 6.778], [8.355, 3.608, 11.814], [0.743, 2.355, 11.783], [10.346, 1.953, 18.531], [8.037, 8.228, 10.632], [9.252, 4.658, 5.928], [2.946, 2.609, 7.699], [0.332, 9.541, 6.267], [6.871, 7.32, 11.354], [2.288, 4.052, 8.027], [7.985, 3.82, 6.46], [8.599, 2.178, 9.414], [6.782, 3.776, 11.729], [4.647, 9.438, 7.499], [2.732, 10.226, 9.577], [0.233, 6.815, 6.245], [1.908, 10.267, 8.217], [6.268, 4.406, 8.703], [8.918, 1.454, 8.017], [4.84, 5.424, 6.096], [2.088, 1.508, 11.863], [10.433, 8.205, 8.494], [3.659, 6.068, 10.702], [6.305, 4.025, 10.227], [7.622, 9.087, 7.774], [9.23, 7.132, 10.587], [4.16, 0.255, 6.646], [5.475, 5.844, 8.67], [8.168, 9.009, 15.867], [4.175, 7.852, 7.252], [10.364, 5.351, 6.884], [8.543, 8.26, 6.721], [1.026, 4.237, 7.026], [10.234, 2.567, 15.392], [0.942, 3.717, 15.02], [4.233, 2.712, 5.502], [6.066, 2.342, 12.13], [5.255, 3.833, 6.117], [9.333, 3.306, 16.554], [6.541, 0.26, 23.849], [6.431, 2.016, 19.784], [6.544, 3.76, 23.859], [1.29, 0.258, 23.85], [5.896, 7.246, 20.076], [2.586, 9.001, 23.481], [3.943, -0.082, 16.045], [6.652, 5.297, 19.75], [9.311, 2.008, 22.09], [5.317, 0.292, 20.265], [0.206, 6.595, 14.496], [2.755, 7.255, 19.989], [8.983, 7.26, 23.902], [6.589, 5.507, 21.898], [3.965, 3.754, 18.217], [2.635, 3.722, 19.811], [6.586, 9.01, 21.892], [1.609, 5.587, 19.734], [7.785, 0.558, 19.525], [2.817, 5.523, 18.028], [5.336, 3.742, 20.284], [6.59, 2.017, 21.896], [1.778, 4.998, 12.171], [9.507, 3.918, 18.461], [1.338, 5.504, 21.898], [2.588, 2.004, 23.484], [6.542, 7.261, 23.851], [6.678, 9.214, 19.802], [7.772, 3.438, 19.352], [7.837, 9.007, 23.476], [4.058, 9.003, 22.09], [-0.076, 0.258, 22.376], [7.838, 2.006, 23.48], [5.294, 2.047, 18.136], [7.838, 5.507, 23.483], [2.587, 5.502, 23.485], [-0.077, 7.257, 22.377], [3.731, 7.254, 23.908], [4.03, 0.246, 18.226], [3.736, 3.753, 23.91], [6.608, 9.066, 15.472], [5.172, 7.255, 22.38], [0.191, 7.215, 20.178], [4.06, 5.505, 22.097], [9.454, 0.084, 18.543], [1.29, 7.254, 23.853], [-0.073, 3.758, 22.38], [3.681, 3.959, 16.214], [1.656, 8.986, 19.77], [8.982, 0.255, 23.901], [9.309, 9.008, 22.084], [5.529, 5.157, 18.142], [3.73, 0.249, 23.903], [1.34, 2.014, 21.896], [9.377, 2.453, 14.021], [0.135, 3.894, 20.192], [0.192, 0.135, 20.263], [4.778, 9.011, 14.764], [5.177, 3.757, 22.384], [5.684, 7.452, 13.511], [1.509, 1.977, 19.723], [0.293, 5.565, 18.007], [4.063, 2.007, 22.096], [1.336, 9.005, 21.894], [8.986, 3.755, 23.904], [5.172, 0.255, 22.378], [8.378, 5.759, 18.898], [9.564, 7.27, 18.331], [1.293, 3.757, 23.858], [0.297, 9.0, 18.168], [9.31, 5.507, 22.094], [8.475, 8.689, 19.243], [9.045, 1.375, 11.566], [3.848, 7.489, 15.721], [2.867, 9.107, 18.12], [1.28, 9.377, 15.86], [5.041, -0.076, 13.065], [2.171, 5.726, 15.714], [5.588, 9.357, 18.174], [2.87, 2.006, 15.38], [10.27, 4.459, 12.992], [8.595, 7.635, 16.626], [0.286, 8.344, 12.581], [0.608, 1.271, 15.778], [2.704, 0.33, 19.895], [2.726, 1.954, 17.91], [4.377, 7.313, 18.057], [4.522, 7.929, 11.258], [6.55, 3.82, 15.571]]}, "run_times": ["melt and quench of 2 cells with the learned potential PET-MAD, 64 runs (162 atoms): 4,202 to 8,250 s each on 4 vCPUs (AMD EPYC).", "r²SCAN relaxation, 127 runs (162 atoms): 141 to 1,299 s each on 16 vCPUs (AMD EPYC, Intel Xeon).", "HSE06 single point, 4 runs (162 atoms): 503 to 770 s each on 16 vCPUs (AMD EPYC, Intel Xeon)."]}